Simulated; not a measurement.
{"material": "A free film of rutile (P4₂/mnm) TiO2 with (110) faces, 3 layers of cations thick, at its crystal's own lattice, bare", "series": ["A free film of rutile (P4₂/mnm) TiO2 with (110) faces, at its crystal's own lattice, bare. What changes is the thickness.", "A free film of a compound in the phase rutile (P4₂/mnm) with (110) faces, 3 layers of cations thick, at its crystal's own lattice, bare. What changes is the compound."], "method": "Plane-wave PAW DFT in VASP 6.6.1, with static nuclei and a 600 eV cutoff, on a neutral periodic film of Ti6O12 with 14 Å of vacuum and a dipole correction. It was cut from the crystal's r²SCAN+rVV10 structure (indexed on a cell of 4.584, 4.584 and 2.951 Å at 90.0°, 90.0° and 90.0°), with a face of 2.951 × 6.483 Å at 90.0°. Energies are on a 4×1 k-mesh that is shifted off Γ. Levels are on a 4×2 one with Γ, which can miss a band's edge, and so are HSE06's energies, as differences from r²SCAN+rVV10's. One-shot HSE06 is HSE06's energy and levels on r²SCAN+rVV10's orbitals, without self-consistency. There is no vibrational energy, substrate or electrode. The learned potential PET-MAD, with an electrostatic term of ours, relaxed 149 arrangements of a face on 1 cut between the layers of cations, with the inside held, and then 10 whole films. With its steps, r²SCAN+rVV10 relaxed 1 structure. No larger cell was searched, and no other phase unless the film fell into it. Every atom was free, with no symmetry. The other functionals' values are single points on that structure and on its crystal's. By our own marks, a film keeps its phase if at most a twentieth of its middle layers' bonds break, as few are new, and as vectors they lie within 0.35 Å of the crystal's on average. A bond that moves by over 1.2 Å counts as broken.", "known_errors": ["r²SCAN+rVV10's bare surface energies, as means over Wulff shapes, against 17 measured on oxides, nearly all by calorimetry on powders: 28% off on average (our mark is 25%), and 7 are too large in size; the changes between them are 79% off (mark 50%), and 37 of 49 go the right way. This missed our marks. The measurements disagree too: monoclinic ZrO2 has 3.45 J/m² by its heat of solution (Radha et al., 2009), and 1.93 by that of adsorbing water (Drazin and Castro, 2015).", "r²SCAN+rVV10's shifts of the outer atoms, against 18 from diffraction on TiO2, Al2O3, MgO and ZnO: 64% off on average (our mark is 40%), and 12 are too large in size; 16 of 18 have the right sign. This missed our marks.", "The crystals' ionisation energies in HSE06, one-shot or self-consistent, against 9 from photoemission on oxides and GaN: 7% off on average (our mark is 10%), and 3 are too large in size; the changes between them are 71% off (mark 50%), and 24 of 27 go the right way. This missed our marks.", "A search with twice the effort, from another seed, found a lower form, by over 0.02 J/m², in 0 of 40 bare films that keep their phase. The largest gain was 0.00 J/m², or 0% of their mean surface energy.", "The records give the forms so found, but a film with no such start may have missed as much.", "In PBEsol, Quantum ESPRESSO's energies for each area differ from VASP's by 1.1% on average, in 82 of our bare films.", "On average over the 83 of our bare TiO2 films that had both, one-shot HSE06 differs from self-consistent HSE06 by 1.2% in the energy for each area, -0.04 eV (-0.4%) in the ionisation energy and +0.40 eV (+10.1%) in the gap.", "All these functionals put the anatase, brookite and α-PbO₂-type crystals under rutile, but calorimetry has the first two 27 and 7 meV per cation over it (Ranade et al., 2002), so comparisons of TiO2's phases are biased against rutile."], "thickness_at_the_crystal's_density_nm": 0.97, "r²SCAN+rVV10_phase": "Of the 18 bonds that its middle has as cut, it has broken 0, and it has made 0 new. As vectors they lie 0.13 Å from the crystal's. The coordination there is 5.8. So it keeps its phase.", "energies": {"about": "The film's energy over that of its crystal, for the area of its two faces, so it's their mean.", "surface_energy_J_per_m2": {"r²SCAN+rVV10": 1.17, "r²SCAN": 0.95, "PBEsol": 0.847, "LDA": 1.05, "one-shot HSE06": 0.828, "HSE06": 0.836, "spread_as_percent_of_the_main_value": 29}, "the_compound's_usual_phase": "rutile (P4₂/mnm)", "the_film's_energy_over_that_phase's_crystal_meV_per_cation": {"r²SCAN+rVV10": 465.8, "r²SCAN": 378.2, "PBEsol": 337.0, "LDA": 417.8, "one-shot HSE06": 329.4, "HSE06": 332.8}}, "r²SCAN+rVV10_stress": {"about": "The film's stress beyond its crystal's, as the mean of its two faces. It's positive where a face would shrink, and x is along the cell's first axis.", "surface_stress_N_per_m": {"xx": 1.22, "yy": -0.83, "xy": 0.01}}, "levels_eV": {"the_top's_vacuum_over_the_bottom's": {"r²SCAN+rVV10": 0.0, "r²SCAN": 0.0, "PBEsol": 0.0, "LDA": 0.0, "HSE06": 0.0}, "about_the_edges": "Against the vacuum beside each face. The film's own edges are its last filled and first empty levels, wherever in the film they lie. The crystal's edges are those of the bulk, placed by the mean potential at the middle layers' cations, so they leave out surface states and confinement.", "the_film's_own_edges": {"r²SCAN+rVV10": {"top": {"ionisation_energy": 7.72, "electron_affinity": 5.89}, "bottom": {"ionisation_energy": 7.72, "electron_affinity": 5.89}, "gap": 1.83}, "one-shot HSE06": {"top": {"ionisation_energy": 8.4, "electron_affinity": 4.96}, "bottom": {"ionisation_energy": 8.4, "electron_affinity": 4.96}, "gap": 3.44}, "HSE06": {"top": {"ionisation_energy": 8.46, "electron_affinity": 5.47}, "bottom": {"ionisation_energy": 8.46, "electron_affinity": 5.47}, "gap": 3.0}}, "the_crystal's_edges": {"r²SCAN+rVV10": {"top": {"ionisation_energy": 7.66, "electron_affinity": 5.47}, "bottom": {"ionisation_energy": 7.66, "electron_affinity": 5.46}, "gap": 2.2}, "one-shot HSE06": {"top": {"ionisation_energy": 8.34, "electron_affinity": 4.53}, "bottom": {"ionisation_energy": 8.34, "electron_affinity": 4.53}, "gap": 3.81}, "HSE06": {"top": {"ionisation_energy": 8.41, "electron_affinity": 5.04}, "bottom": {"ionisation_energy": 8.41, "electron_affinity": 5.04}, "gap": 3.38}}}, "r²SCAN+rVV10_structure": {"about": "Coordinations are Hoppe's effective ones, with their weighted bond lengths. An anion's charge is Bader's, with its hydrogens'. A face's anions are those down to 1.2 Å under its outer layer of cations.", "space_group_within_0.05_A": "Pmm2", "its_cut_leaves_two_like_faces": true, "the_crystal": {"coordination": 6.0, "bond_A": 1.954, "bader_charge_e": 2.37, "anions": ["4 O on 3 cations at 1.95 Å, -1.18 e"]}, "layers_of_cations_from_the_top": {"coordination": [5.1, 5.8, 5.1], "bond_A": [1.921, 1.942, 1.921], "bader_charge_e": [2.32, 2.35, 2.32]}, "spacings_between_them_A": [3.244, 3.243], "their_changes_from_the_crystal's_percent": [0.1, 0.1], "each_face's_anions_and_any_foreign_ones_inside": {"top": ["1 O on 2 cations at 1.83 Å, -1.04 e", "2 O on 3 cations at 1.96 Å, -1.19 e"], "bottom": ["1 O on 2 cations at 1.83 Å, -1.04 e", "2 O on 3 cations at 1.96 Å, -1.19 e"]}, "cell_A": [[2.951, 0.0, 0.0], [0.0, 6.483, 0.0], [0.0, 0.0, 22.9]], "fractional_positions": {"O": "0.9942 0.4998 0.6943; 0.4955 0.1847 0.6490; 0.4956 0.8128 0.6480; 0.9999 0.4983 0.5839; 0.9969 0.0030 0.5559; 0.4982 0.2992 0.5000; 0.4978 0.7071 0.5000; 0.9969 0.0030 0.4441; 0.9999 0.4979 0.4161; 0.4956 0.8123 0.3520; 0.4956 0.1841 0.3510; 0.9945 0.4993 0.3057", "Ti": "0.4895 0.4985 0.6474; 0.9960 0.9990 0.6359; 0.4969 0.0196 0.5000; 0.9972 0.5177 0.5000; 0.9962 0.9985 0.3641; 0.4899 0.4979 0.3526"}}, "run_times": ["a crystal's r²SCAN+rVV10 relaxation in VASP, with steps from PET-MAD, 2 runs (6 atoms): 218 to 370 s each on 8 vCPUs (AMD EPYC, Intel Xeon).", "a search of the faces with the learned potential PET-MAD, 2 runs (18 atoms): 73 to 95 s each on 16 vCPUs (AMD EPYC, Intel Xeon).", "a film's r²SCAN+rVV10 relaxation in VASP, with steps from PET-MAD (18 atoms): 708 s on 8 vCPUs (Intel Xeon).", "a film's single points in VASP, in r²SCAN+rVV10, r²SCAN, PBEsol and the LDA, with Bader's charges by critic2 (18 atoms): 549 s on 8 vCPUs (AMD EPYC).", "a film's one-shot HSE06 single point in VASP, after one in r²SCAN+rVV10 (18 atoms): 331 s on 16 vCPUs (Intel Xeon).", "a film's HSE06 single point in VASP, after one in r²SCAN+rVV10 (18 atoms): 1,710 s on 16 vCPUs (AMD EPYC).", "a crystal's single points in VASP, in r²SCAN+rVV10, r²SCAN, PBEsol and the LDA, with Bader's charges by critic2, 2 runs (6 atoms): 115 to 170 s each on 8 vCPUs (AMD EPYC).", "a crystal's one-shot HSE06 single point in VASP, after one in r²SCAN+rVV10, 2 runs (6 atoms): 105 to 351 s each on 8 vCPUs (AMD EPYC).", "a crystal's HSE06 single point in VASP, after one in r²SCAN+rVV10 (6 atoms): 1,236 s on 16 vCPUs (AMD EPYC).", "a crystal's HSE06 single point in VASP, after one in r²SCAN+rVV10 (6 atoms): 2,179 s on 32 vCPUs (AMD EPYC).", "a crystal's r²SCAN+rVV10 relaxation in VASP, with steps from PET-MAD, 2 runs (12 to 24 atoms): 394 to 976 s each on 16 vCPUs (AMD EPYC, Intel Xeon)."]}